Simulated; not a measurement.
{"formula": "BaMn2Sb2", "space_group": "I4/mmm", "property": "relaxed structure and ground state", "method": {"name": "AM05", "program": "VASP 6.6.1", "in_general": "The crystal is relaxed with density functional theory in VASP, a plane-wave PAW code, using AM05, a GGA functional, with spin. DFT starts from a learned potential's guess (PET-MAD or PET-OMat) where that lies near the starting structure, and from the starting structure too where the guess goes far. A few collinear magnetic orders are tried wherever a moment survives, and the relaxation keeps the starting symmetry unless such an order lowers it. All this is at 0 K, for perfectly ordered crystals, without zero-point energy, spin–orbit coupling, a Hubbard U or long-range dispersion forces. VASP gives the energies, forces and stresses, and our own optimiser moves the atoms and the cell, with the stress corrected for the finite cutoff."}, "structure": {"cell": {"a": 4.309, "c": 13.691}, "sites": [["Ba", "2a", 0, 0, 0], ["Mn", "4d", 0, 0.5, 0.25], ["Sb", "4e", 0, 0, 0.363]], "relaxed_in": "AM05", "starting_structure": "a calculated one from the Materials Project", "before_relaxation": {"space_group": "I4/mmm", "cell": {"a": 4.53, "c": 12.944}, "sites": [["Ba", "2a", 0, 0, 0], ["Mn", "4d", 0, 0.5, 0.25], ["Sb", "4e", 0, 0, 0.3638]]}}, "values": {"volume_Å3_per_atom": 25.42, "density_g_per_cm3": 6.41, "formation_energy_eV_per_atom": -0.33, "band_gap_eV": 0.0, "magnetic_order": "antiferromagnetic", "net_spin_moment_μB_per_formula_unit": 0.0, "largest_atomic_spin_moment_μB": 3.48}, "notes_on_the_results": {"notes": ["Relaxed BaMn₂Sb₂: space group I4/mmm, 5 atoms in the primitive cell, 25.42 Å³ per atom, 6.41 g/cm³", "Neighbours: Ba has 8 Sb at 3.58 Å. Mn has 4 Sb at 2.65 Å and 4 Mn at 3.05 Å. Sb has 4 Mn at 2.65 Å and 4 Ba at 3.58 Å. The shortest Sb–Sb distance is 3.75 Å.", "Formation energy: −0.330 eV per atom, from bcc Ba (space group Im-3m), fcc Mn (space group Fm-3m, not its usual form) and rhombohedral Sb (space group R-3m).", "Magnetism: antiferromagnetic, with no net moment. Spins are opposed in all of the Mn–Mn pairs at 3.05 Å and in none at 4.31 Å. The spins form alternating (101) layers, 2.1 Å apart. The moments within atomic spheres, whose radii are about 0.4 of each atom's shortest bond and so grow with it, are Mn ±3.48 μB.", "This is the lowest state found from 14 collinear starts. On one structure close to the final one, rougher runs with fewer k-points give the states these energies in meV per Mn, by the share of Mn–Mn pairs that are opposed: this order (all at 3.05 Å and all at 6.85 Å), −277; all at 3.05 Å and none at 6.85 Å, −243; half at 3.05 Å and none at 6.85 Å, −150; half at 3.05 Å and half at 6.85 Å, −136; parallel, 0. With each relaxed and with the full k-points, this state lies 251 meV per Mn below parallel spins. The list leaves out further states, from −0.7 up.", "Band gap (AM05): none, or under 0.05 eV, as the valence and conduction bands touch or nearly do. They are at most 0.03 eV apart, and the search goes no further. The density of states at the Fermi level, averaged over about 0.1 eV, is 0.06 per eV per atom."]}, "run_times": {"this_calculation": ["VASP, AM05 single point, 22 runs (spin-polarised): from 26 s (5 atoms, 36 k-points, light settings) to 5.3 min (10 atoms, 144 k-points, light settings) on 16 vCPUs, summing to 44 min.", "VASP, AM05 single point (20 atoms, 64 k-points, spin-polarised, light settings): 9.2 min on 32 vCPUs (AMD EPYC).", "The learned potential PET-OMat, finite-difference Hessian to precondition DFT's relaxation, 7 runs (5 atoms): 8 to 12 s each on 4 vCPUs (AMD EPYC), summing to 71 s.", "VASP, AM05 relaxation, 7 runs (5 atoms, spin-polarised): from 2.4 min (147 k-points, 3 steps) to 4.5 min (147 k-points, 7 steps) on 16 vCPUs, summing to 23 min.", "VASP, AM05 single point with band energies (5 atoms, 400 k-points, bands at 383 k-points, spin-polarised): 9.6 min on 16 vCPUs (AMD EPYC).", "Together these used 25 vCPU-hours."]}}